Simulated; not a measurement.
{"formula": "CsMnSe2", "space_group": "C2/c", "property": "altermagnetism and spin splitting", "method": {"name": "r²SCAN+rVV10", "program": "dft", "known_error": "Its classing of a given order agreed with a second analysis for all 137 antiferromagnets in our tests, so it is as sure as the calculated order and structure."}, "notes": ["The remaining notes are on the crystal's structure and ground state.", "Without a U, the gap in r²SCAN+rVV10 of a compound with moments on an open d shell can be several times too narrow.", "r²SCAN+rVV10 can choose the wrong magnetic order, or give one to a crystal that really has none."], "caution": "The crystal's structure or ground state is in some doubt; see the notes after the results.", "structure": {"cell": {"a": 6.889, "b": 13.357, "c": 6.249, "beta": 116.54}, "sites": [["Cs", "4e", 0, 0.1426, 0.25], ["Mn", "4e", 0, 0.5006, 0.25], ["Se", "8f", 0.149, 0.3829, 0.0751]], "relaxed_in": "r²SCAN+rVV10", "starting_structure": "a calculated one from the Alexandria database"}, "values": {"is_altermagnet": false, "largest_spin_moment_within_a_sphere_μB": 3.49}, "ground_state": {"method": "r²SCAN+rVV10", "program": "dft", "energy_above_hull_meV_per_atom": 63, "magnetic_order": "antiferromagnetic"}, "notes_on_the_results": {"notes": ["In the calculated order, spins are opposed in all of the Mn–Mn pairs at 3.12 Å. The real crystal's pattern can be another.", "It isn't an altermagnet, since a translation takes one spin's atoms to the other's, which makes the two spins' bands the same at every k-point. None of the orders that were searched is one.", "The remaining notes are on the crystal's structure and ground state.", "The crystal's relaxation moved far from the starting structure."]}}